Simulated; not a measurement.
{"material": "amorphous SiO₂/largely crystalline HfO₂ with an oxide layer of 50% In and 50% Th", "family": "dipole layers between amorphous silica and largely crystalline hafnia", "design": {"dopant": "Th", "codopant": "In", "share": 50}, "added_cations_1e14_per_cm2": {"In": 3.63, "Th": 3.63}, "method": "Learned potentials made this structure. NEP89 quenched the two films, and PET-MAD relaxed them, and then, with every mass set to 25 u, melted the middle of the stack at 5000 K, held it at 3200 K for 4.5 ps, cooled it to 1400 K in 9 ps and then to 100 K, and relaxed it. r²SCAN at 500 eV (PAW, Γ point, dipole correction) then relaxed it for up to 12 steps, towards 0.12 eV/Å. Atoms tagged 0 stayed where the potentials put them, and those tagged 2 moved as one body. The undoped stacks' and crystalline oxides' values were calculated beforehand in the DFT code, with the same PAW files. A threshold shift is the vacuum step of a blank, which is the same stack with a layer of HfO₂, less this stack's.", "check_against_measurements": "This method missed its check: for six elements, differences between mean shifts were 0.32 V off, where 0.25 was allowed and predicting no change gives 0.44. That supports a large change's direction, and not its size. The other quantities are unchecked. No measured shift was compared for In. No measured shift was compared for Th.", "limits": "There is no silicon channel, gate metal or fixed charge, and the layer was put at the interface by hand. The potentials have no explicit long-range electrostatics. PET-MAD's energies favour large dipoles more than r²SCAN's do, so it probably exaggerates differences between layers. The slab's free faces can set its gap. The melt's height is fixed by an assumed volume for each oxide, which the added thickness mostly repeats.", "note": "This is one small glass. Its step scatters from glass to glass by 0.6 to 1.2 V, depending on the layer, so only the mean of many is a prediction. A state's shares are as the DFT code divides it among the atoms, and another division would give other shares.", "zero_of_the_shifts": "The blank only adds HfO₂ to HfO₂, which should shift nothing, yet its vacuum step lies 0.26 ± 0.05 V from that of the stack with no layer, for an unknown cause. So the zero of these shifts is unsure by about that much, and those from the blank were mostly more negative than the measured ones. This layer's mean shift is negative from the blank and positive from the stack with no layer, so the calculation doesn't show which way it moves a threshold.", "threshold_shift_of_all_cells_V": {"mean": -0.2, "standard_error": 0.065, "cells": 126, "mean_from_the_stack_with_no_layer": 0.063}, "r2SCAN": {"vacuum_step_hafnia_less_silica_eV": -1.478, "slab_gap_eV": 3.502, "highest_filled_state_shares": {"Si": 0.0, "O": 0.94, "Hf": 0.04, "Th": 0.01, "In": 0.01}, "lowest_empty_state_shares": {"Si": 0.02, "O": 0.5, "Hf": 0.04, "Th": 0.07, "In": 0.36}, "threshold_shift_V": -0.924, "largest_force_left_eV_per_angstrom": 0.097, "dopants": {"In": {"effective_coordination_number": 4.43, "oxygen_bond_angstrom": 2.103, "share_of_its_oxygens_on_Si": 0.35, "share_of_its_oxygens_on_Hf": 0.71}, "Th": {"effective_coordination_number": 5.71, "oxygen_bond_angstrom": 2.36, "share_of_its_oxygens_on_Si": 0.09, "share_of_its_oxygens_on_Hf": 0.91}}, "Si_O_Si_bridges": 43, "oxygens_on_one_Si": 10, "O_O_bonds": 0}, "structure_from_the_learned_potentials": {"cell_angstrom": [10.5, 10.5, 29.0], "elements": "Si O O O O O Si Si Si O O Si O O O O Si O Si O O Si Si O O O Si O O Si O O Si Si O Si O Si O O Si Si Si O O O O O Si O O O O O O O O O Si O O O Si O Si O Si O O O Si O Hf Hf Hf O O O O O O O O O O O O Hf Hf Hf O O Hf Hf Hf O Hf Hf O Hf Hf O O O O O Hf O O O Hf Hf O Hf O O O Hf O Hf O O O O O O O O Hf O O O O O O Hf Hf Hf O Hf O O O O Th O In O O O In O O O In O Th In O O O Th O O O Th", "tags": "1110001011101001010110000001010001111000110010010101001010110110100101012222112221122111111211222121212111221111211122122111122222122121222111221111111111111111111111", "positions_angstrom": [[7.597, 4.857, 11.043], [8.692, 5.226, 9.857], [5.343, 9.693, 10.122], [1.648, 9.165, 5.524], [3.771, 7.743, 5.146], [7.476, 1.032, 5.787], [5.316, 2.616, 14.657], [8.667, 5.42, 8.2], [6.539, 7.185, 13.038], [9.876, 6.202, 12.432], [4.408, 2.245, 11.049], [5.131, 8.196, 5.933], [8.382, 5.707, 16.098], [7.151, 5.95, 8.081], [3.136, 3.356, 7.09], [7.825, 7.964, 13.68], [9.757, 3.975, 6.178], [10.244, 9.685, 19.417], [4.71, 3.02, 7.062], [1.456, 6.464, 10.942], [1.896, 4.406, 9.216], [0.182, 9.459, 6.14], [2.316, 7.725, 5.843], [6.136, 0.165, 7.81], [9.752, 8.157, 5.803], [8.655, 4.036, 7.367], [6.038, 0.501, 6.25], [10.333, 0.311, 10.055], [9.465, 2.635, 5.373], [1.785, 4.878, 10.756], [4.958, 1.707, 6.124], [1.26, 6.576, 5.423], [10.224, 6.617, 5.988], [4.476, 8.64, 10.988], [6.277, 2.483, 17.926], [5.653, 2.598, 10.086], [9.071, 10.064, 12.209], [5.891, 5.716, 7.092], [1.317, 1.88, 8.391], [0.708, 3.971, 6.895], [6.552, 10.444, 9.376], [3.582, 3.015, 12.207], [0.189, 0.71, 8.55], [9.818, 6.382, 7.559], [3.223, 2.234, 17.554], [0.458, 9.828, 7.716], [9.933, 0.17, 5.424], [6.377, 3.977, 10.518], [9.016, 1.282, 6.141], [8.495, 3.914, 12.1], [6.062, 6.858, 5.918], [9.943, 8.197, 10.579], [9.345, 1.273, 7.761], [4.539, 5.926, 7.983], [0.719, 8.346, 12.874], [2.402, 7.455, 7.453], [8.34, 3.946, 18.805], [9.585, 5.311, 5.25], [0.278, 7.344, 11.667], [3.825, 7.622, 9.854], [4.741, 8.423, 7.504], [4.312, 8.108, 18.075], [9.954, 4.598, 12.468], [5.104, 2.772, 8.606], [9.279, 9.702, 10.661], [5.697, 9.625, 5.427], [1.774, 3.389, 7.96], [0.55, 4.052, 11.434], [5.662, 4.224, 6.492], [5.475, 7.97, 12.104], [3.788, 7.325, 8.26], [7.954, 9.675, 9.699], [4.481, 4.419, 23.414], [7.981, 9.671, 23.432], [6.231, 1.754, 22.317], [7.981, 0.639, 22.04], [2.819, 7.029, 20.128], [6.318, 8.675, 16.292], [6.233, 8.377, 23.801], [4.482, 3.166, 21.829], [7.985, 8.42, 21.847], [1.4, 10.148, 14.839], [3.106, 4.457, 11.579], [6.229, 5.566, 23.846], [6.228, 0.32, 23.853], [4.545, 1.402, 15.451], [6.177, 1.82, 20.291], [1.138, 8.126, 19.568], [4.528, 6.19, 18.948], [7.174, 4.283, 16.914], [5.976, 7.115, 20.107], [4.481, 0.638, 22.032], [9.989, 9.776, 13.968], [1.007, 0.964, 19.51], [4.481, 9.673, 23.429], [0.981, 0.64, 22.033], [0.981, 4.42, 23.419], [4.496, 2.246, 19.218], [4.483, 8.418, 21.845], [4.604, 7.265, 16.032], [7.98, 4.418, 23.417], [5.843, 5.953, 17.42], [2.731, 0.323, 23.85], [4.66, 0.294, 18.361], [2.798, 1.695, 20.229], [6.647, 1.737, 14.19], [2.733, 7.008, 22.326], [9.728, 3.127, 23.792], [9.733, 1.884, 20.205], [10.107, 1.341, 13.998], [4.678, 9.184, 19.733], [9.869, 9.642, 17.28], [9.734, 8.379, 23.802], [7.853, 2.008, 19.279], [0.836, 0.64, 17.525], [6.533, 9.692, 19.733], [7.982, 5.894, 22.034], [9.73, 1.757, 22.321], [1.073, 8.292, 17.53], [9.733, 7.01, 22.327], [2.733, 5.567, 23.847], [2.403, 9.752, 19.52], [1.639, 3.971, 15.833], [9.827, 6.981, 20.177], [0.792, 5.486, 18.194], [2.732, 3.127, 23.785], [0.976, 3.166, 21.835], [9.732, 0.322, 23.854], [2.731, 1.756, 22.315], [7.981, 3.167, 21.832], [5.745, 3.847, 15.597], [9.731, 5.567, 23.847], [0.983, 5.891, 22.033], [3.2, 5.942, 17.172], [0.982, 8.417, 21.845], [7.921, 7.601, 15.708], [0.981, 9.674, 23.428], [6.232, 7.009, 22.325], [6.23, 3.125, 23.786], [2.373, 4.029, 17.688], [9.983, 8.105, 15.44], [3.986, 9.128, 15.406], [4.482, 5.892, 22.028], [2.731, 8.379, 23.799], [0.954, 6.425, 16.041], [3.98, 4.236, 19.089], [2.691, 8.842, 13.696], [1.021, 3.046, 18.859], [7.051, 6.025, 11.993], [3.3, 9.299, 11.847], [7.971, 8.24, 19.678], [8.204, 2.725, 16.169], [6.729, 1.403, 10.081], [8.594, 8.147, 17.709], [8.513, 2.611, 14.167], [8.65, 10.123, 15.564], [10.243, 4.484, 19.885], [1.205, 2.585, 14.369], [2.372, 2.156, 12.802], [10.169, 4.073, 13.976], [4.601, 3.332, 13.412], [6.656, 0.49, 16.441], [5.823, 6.714, 14.462], [8.351, 0.547, 18.011], [2.717, 7.032, 14.873], [2.96, 0.036, 16.774]]}, "structure_after_r2SCAN": {"cell_angstrom": [10.5, 10.5, 29.0], "elements": "Si O O O O O Si Si Si O O Si O O O O Si O Si O O Si Si O O O Si O O Si O O Si Si O Si O Si O O Si Si Si O O O O O Si O O O O O O O O O Si O O O Si O Si O Si O O O Si O Hf Hf Hf O O O O O O O O O O O O Hf Hf Hf O O Hf Hf Hf O Hf Hf O Hf Hf O O O O O Hf O O O Hf Hf O Hf O O O Hf O Hf O O O O O O O O Hf O O O O O O Hf Hf Hf O Hf O O O O Th O In O O O In O O O In O Th In O O O Th O O O Th", "tags": "1110001011101001010110000001010001111000110010010101001010110110100101012222112221122111111211222121212111221111211122122111122222122121222111221111111111111111111111", "positions_angstrom": [[7.613, 4.834, 10.983], [8.727, 5.188, 9.83], [5.421, 9.651, 10.106], [1.648, 9.165, 5.524], [3.771, 7.743, 5.146], [7.476, 1.032, 5.787], [5.343, 2.496, 14.49], [8.667, 5.42, 8.2], [6.555, 7.157, 12.924], [9.915, 6.194, 12.365], [4.455, 2.171, 11.005], [5.131, 8.196, 5.933], [8.47, 5.546, 15.867], [7.151, 5.95, 8.081], [3.136, 3.356, 7.09], [7.842, 7.934, 13.545], [9.757, 3.975, 6.178], [10.348, 9.51, 19.194], [4.71, 3.02, 7.062], [1.504, 6.442, 10.883], [1.918, 4.43, 9.17], [0.182, 9.459, 6.14], [2.316, 7.725, 5.843], [6.136, 0.165, 7.81], [9.752, 8.157, 5.803], [8.655, 4.036, 7.367], [6.038, 0.501, 6.25], [10.348, 0.281, 10.048], [9.465, 2.635, 5.373], [1.807, 4.854, 10.711], [4.958, 1.707, 6.124], [1.26, 6.576, 5.423], [10.224, 6.617, 5.988], [4.485, 8.653, 10.949], [6.373, 2.308, 17.706], [5.694, 2.551, 10.058], [8.992, 9.943, 12.081], [5.891, 5.716, 7.092], [1.317, 1.88, 8.391], [0.708, 3.971, 6.895], [6.596, 10.417, 9.341], [3.568, 2.935, 12.114], [0.189, 0.71, 8.55], [9.818, 6.382, 7.559], [3.295, 2.092, 17.339], [0.458, 9.828, 7.716], [9.933, 0.17, 5.424], [6.404, 3.928, 10.501], [9.016, 1.282, 6.141], [8.504, 3.933, 12.077], [6.062, 6.858, 5.918], [9.958, 8.131, 10.436], [9.345, 1.273, 7.761], [4.539, 5.926, 7.983], [0.758, 8.35, 12.702], [2.402, 7.455, 7.453], [8.416, 3.776, 18.573], [9.585, 5.311, 5.25], [0.298, 7.314, 11.544], [3.832, 7.62, 9.843], [4.741, 8.423, 7.504], [4.402, 7.939, 17.878], [9.988, 4.591, 12.412], [5.104, 2.772, 8.606], [9.287, 9.63, 10.545], [5.697, 9.625, 5.427], [1.774, 3.389, 7.96], [0.545, 4.042, 11.342], [5.662, 4.224, 6.492], [5.408, 7.948, 12.105], [3.788, 7.325, 8.26], [7.999, 9.625, 9.547], [4.583, 4.217, 23.163], [8.084, 9.47, 23.181], [6.333, 1.553, 22.066], [8.083, 0.438, 21.788], [2.921, 6.87, 19.886], [6.387, 8.533, 16.135], [6.335, 8.175, 23.55], [4.584, 2.964, 21.578], [8.087, 8.219, 21.595], [1.422, 10.114, 14.685], [3.117, 4.395, 11.514], [6.331, 5.365, 23.595], [6.33, 0.119, 23.602], [4.604, 1.255, 15.26], [6.259, 1.629, 20.051], [1.235, 7.957, 19.303], [4.659, 6.03, 18.738], [7.278, 4.134, 16.721], [6.142, 6.845, 19.89], [4.583, 0.437, 21.781], [9.984, 9.706, 13.789], [1.095, 0.821, 19.301], [4.583, 9.472, 23.178], [1.083, 0.438, 21.781], [1.083, 4.219, 23.168], [4.594, 2.098, 18.983], [4.586, 8.217, 21.594], [4.652, 7.137, 15.844], [8.082, 4.217, 23.166], [5.97, 5.816, 17.216], [2.833, 0.121, 23.599], [4.731, 0.144, 18.126], [2.908, 1.516, 19.99], [6.662, 1.652, 13.945], [2.835, 6.807, 22.075], [9.83, 2.925, 23.541], [9.815, 1.707, 19.955], [10.096, 1.262, 13.744], [4.713, 9.061, 19.505], [9.949, 9.509, 17.067], [9.836, 8.178, 23.551], [7.934, 1.826, 19.06], [0.877, 0.524, 17.326], [6.579, 9.485, 19.547], [8.084, 5.693, 21.783], [9.832, 1.556, 22.07], [1.176, 8.16, 17.272], [9.835, 6.808, 22.076], [2.835, 5.366, 23.596], [2.482, 9.596, 19.265], [1.757, 3.841, 15.612], [9.927, 6.781, 19.924], [0.898, 5.365, 17.946], [2.834, 2.926, 23.533], [1.079, 2.965, 21.584], [9.834, 0.121, 23.602], [2.833, 1.554, 22.064], [8.083, 2.966, 21.581], [5.829, 3.696, 15.439], [9.833, 5.366, 23.596], [1.085, 5.69, 21.782], [3.31, 5.792, 16.928], [1.084, 8.216, 21.594], [7.972, 7.438, 15.548], [1.083, 9.472, 23.177], [6.334, 6.808, 22.074], [6.332, 2.923, 23.535], [2.488, 3.9, 17.458], [10.02, 7.984, 15.23], [4.066, 9.013, 15.213], [4.585, 5.69, 21.777], [2.833, 8.178, 23.548], [1.004, 6.278, 15.801], [4.094, 4.085, 18.851], [2.722, 8.788, 13.556], [1.143, 2.917, 18.66], [7.061, 6.066, 11.822], [3.308, 9.382, 11.74], [8.02, 8.036, 19.437], [8.307, 2.592, 15.952], [6.789, 1.372, 10.048], [8.707, 7.969, 17.5], [8.514, 2.547, 13.939], [8.713, 10.03, 15.388], [10.316, 4.341, 19.616], [1.206, 2.439, 14.214], [2.345, 2.049, 12.619], [10.24, 4.038, 13.894], [4.534, 3.275, 13.351], [6.718, 0.341, 16.211], [5.92, 6.566, 14.33], [8.395, 0.351, 17.814], [2.76, 6.94, 14.65], [2.993, -0.096, 16.576]]}, "run_times": ["melt and quench of 2 cells with the learned potential PET-MAD, 64 runs (166 atoms): 2,127 to 7,478 s each on 4 vCPUs (AMD EPYC, Intel Xeon).", "r²SCAN relaxation, 128 runs (166 atoms): 109 to 1,569 s each on 16 vCPUs (AMD EPYC, Intel Xeon).", "HSE06 single point, 4 runs (166 atoms): 486 to 1,029 s each on 16 vCPUs (AMD EPYC, Intel Xeon)."]}